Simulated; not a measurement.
{"formula": "NiP2O7", "space_group": "P2_1", "property": "effective masses", "method": {"name": "r²SCAN+U without spin–orbit coupling or phonons, as the bare bands' conductivity masses, averaged over each edge's carriers at 300 K", "program": "The DFT code and BoltzTraP2 26.3.1"}, "notes": ["A carrier's mass is the harmonic mean over directions.", "The distance to the next band is the least at one k-point, among the states within 0.1 eV of the edge.", "Coordinates of k are in the reciprocal axes of the conventional cell.", "The remaining notes are on the crystal's structure and ground state.", "In a compound of low-spin Fe, Co or Ni without moments, the gap in r²SCAN+U can be too wide as well as too narrow."], "caution": "Some of these results are doubtful; see the notes after them.", "values": {"electron_mass_mₑ": 0.99, "electron_masses_by_direction_mₑ": {"along [10−1]": 0.69, "along b": 0.76, "at 23° from [101]": 3.8}, "electron_density_of_states_mass_mₑ": 1.8, "effective_density_of_conduction_states_at_300_K_per_cm3": 6e+19, "conduction_bottom_at": "near k = (0.24, 0, 0.2)", "distance_to_the_next_conduction_band_eV": 0.28, "hole_mass_mₑ": 8.4, "hole_masses_by_direction_mₑ": {"along b": 6.4, "at 17° from a": 9.1, "at 17° from the normal to the ab plane": 11}, "hole_density_of_states_mass_mₑ": 15, "effective_density_of_valence_states_at_300_K_per_cm3": 1.5e+21, "valence_top_at": "zone-boundary point k = (0, 0.5, 0.5)", "distance_to_the_next_valence_band_eV": 0.0}, "structure": {"cell": {"a": 4.621, "b": 7.582, "c": 6.729, "beta": 105.83}, "sites": [["Ni", "2a", 0.2213, 0, 0.2282], ["P", "2a", 0.2255, 0.7323, 0.6005], ["P", "2a", 0.3892, 0.3213, 0.008], ["O", "2a", -0.0584, 0.6932, 0.6678], ["O", "2a", 0.1497, 0.4623, 0.9625], ["O", "2a", 0.1103, 0.8353, 0.4013], ["O", "2a", 0.2825, 0.1308, 0.0108], ["O", "2a", 0.4238, 0.8679, 0.7619], ["O", "2a", 0.4122, 0.5672, 0.5885], ["O", "2a", 0.4019, 0.8119, 0.1335]], "relaxed_in": "r²SCAN+U (U = 2.4 eV on Ni)", "starting_structure": "a calculated one from the Alexandria database"}, "ground_state": {"method": "r²SCAN+U", "program": "dft", "energy_above_hull_meV_per_atom": 193, "magnetic_order": "none"}, "notes_on_the_results": {"notes": ["Two bands meet at the valence top, to within 5 meV.", "The gap of these bands, 0.95 eV, is well under HSE06's with spin–orbit coupling, 2.02, but HSE06 can overstate the gaps of such compounds, so either may be the nearer.", "The remaining notes are on the crystal's structure and ground state.", "The crystal's relaxation moved far from the starting structure."], "on_the_method": {"known_error": "We have no test on bands as narrow as its holes', whose masses depend strongly on the functional and the U, and whose real carriers often hop as small polarons."}}, "run_times": {"this_property": ["r²SCAN+U single point with band energies, 6 runs (20 atoms, 192 k-points): from 12 s (bands at 2 k-points) to 46 s (bands at 320 k-points) on 16 vCPUs (AMD EPYC), summing to 2.6 min.", "BoltzTraP2, band interpolation and Boltzmann transport (20 atoms, 8 bands, 570 irreducible k-points): 10 s on 4 vCPUs (AMD EPYC).", "Together these used 43 vCPU-minutes."]}}